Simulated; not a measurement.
{"formula": "C7H8N2O", "space_group": "P2_1", "property": "electric field gradients and quadrupole couplings", "method": {"name": "r²SCAN+rVV10", "program": "dft", "known_error": "In our tests on 74 crystals, 83 quadrupole couplings of various elements lay typically 10% from the measured ones, and within 25% four times in five, though small ones can be far off."}, "notes": ["The gradients are for atoms at rest. Vzz is the tensor's principal value of largest size. A coupling is the size of eQVzz/h, for the isotope's tabulated quadrupole moment Q (Stone, IAEA, INDC(NDS)-0833, 2021). A site's number counts its element's sites in the structure's order.", "Our tests had no ²H, and no ¹⁴N in a molecule. Where water or a CH₃, NH₃ or NH₄ group turns, a measured coupling is an average, and can be far smaller.", "The remaining notes are on the crystal's structure and ground state.", "In a crystal of molecules, the gap in r²SCAN+rVV10 was typically 35 to 45% narrower than by G₀W₀ in our tests."], "caution": "Some of these results are doubtful; see the notes after them.", "structure": {"cell": {"a": 4.595, "b": 5.164, "c": 13.607, "beta": 95.19}, "sites": [["C", "2a", 0.0246, 0.0065, 0.1995], ["C", "2a", 0.0568, 0.3414, 0.7273], ["C", "2a", 0.1189, 0.5, 0.895], ["C", "2a", 0.21, 0.8656, 0.6078], ["C", "2a", 0.2835, 0.1646, 0.7487], ["C", "2a", 0.346, 0.3248, 0.9159], ["C", "2a", 0.427, 0.157, 0.8435], ["H", "2a", 0.0514, 0.8526, 0.3466], ["H", "2a", 0.0537, 0.6298, 0.9517], ["H", "2a", 0.2027, 0.1411, 0.2169], ["H", "2a", 0.2331, 0.5988, 0.4986], ["H", "2a", 0.3976, 0.4703, 0.3222], ["H", "2a", 0.3939, 0.5219, 0.1406], ["H", "2a", 0.428, 0.2039, 0.4455], ["H", "2a", 0.4621, 0.318, 0.9888], ["O", "2a", 0.0629, 0.3787, 0.3984], ["N", "2a", 0.3513, 0.7178, 0.5463], ["N", "2a", 0.3833, 0.001, 0.6764]], "relaxed_in": "r²SCAN+rVV10", "starting_structure": "a measured one from the Crystallography Open Database"}, "values": {"sites": {"C1": {"Vzz_1e21_V_per_m2": 2.99, "asymmetry": 0.15}, "C2": {"Vzz_1e21_V_per_m2": 2.45, "asymmetry": 0.23}, "C3": {"Vzz_1e21_V_per_m2": 2.6, "asymmetry": 0.16}, "C4": {"Vzz_1e21_V_per_m2": 2.65, "asymmetry": 0.26}, "C5": {"Vzz_1e21_V_per_m2": -2.98, "asymmetry": 0.06}, "C6": {"Vzz_1e21_V_per_m2": 2.93, "asymmetry": 0.13}, "C7": {"Vzz_1e21_V_per_m2": 2.26, "asymmetry": 0.35}, "H1": {"Vzz_1e21_V_per_m2": 2.91, "asymmetry": 0.06, "isotope": "2H", "quadrupole_coupling_size_MHz": 0.201, "highest_NQR_line_MHz": 0.154}, "H2": {"Vzz_1e21_V_per_m2": 2.86, "asymmetry": 0.07, "isotope": "2H", "quadrupole_coupling_size_MHz": 0.198, "highest_NQR_line_MHz": 0.152}, "H3": {"Vzz_1e21_V_per_m2": 2.93, "asymmetry": 0.06, "isotope": "2H", "quadrupole_coupling_size_MHz": 0.202, "highest_NQR_line_MHz": 0.155}, "H4": {"Vzz_1e21_V_per_m2": 3.26, "asymmetry": 0.19, "isotope": "2H", "quadrupole_coupling_size_MHz": 0.225, "highest_NQR_line_MHz": 0.18}, "H5": {"Vzz_1e21_V_per_m2": 3.21, "asymmetry": 0.22, "isotope": "2H", "quadrupole_coupling_size_MHz": 0.222, "highest_NQR_line_MHz": 0.179}, "H6": {"Vzz_1e21_V_per_m2": 2.89, "asymmetry": 0.08, "isotope": "2H", "quadrupole_coupling_size_MHz": 0.2, "highest_NQR_line_MHz": 0.154}, "H7": {"Vzz_1e21_V_per_m2": 3.39, "asymmetry": 0.19, "isotope": "2H", "quadrupole_coupling_size_MHz": 0.234, "highest_NQR_line_MHz": 0.187}, "H8": {"Vzz_1e21_V_per_m2": 2.87, "asymmetry": 0.07, "isotope": "2H", "quadrupole_coupling_size_MHz": 0.198, "highest_NQR_line_MHz": 0.152}, "O": {"Vzz_1e21_V_per_m2": -12.4, "asymmetry": 0.95, "isotope": "17O", "quadrupole_coupling_size_MHz": 7.68, "highest_NQR_line_MHz": 2.05}, "N1": {"Vzz_1e21_V_per_m2": -7.75, "asymmetry": 0.32, "Vzz_axis": "at 87° to the line to its nearest atom, an H", "isotope": "14N", "quadrupole_coupling_size_MHz": 3.83, "highest_NQR_line_MHz": 3.18}, "N2": {"Vzz_1e21_V_per_m2": -8.92, "asymmetry": 0.26, "Vzz_axis": "at 88° to the line to its nearest atom, an H", "isotope": "14N", "quadrupole_coupling_size_MHz": 4.41, "highest_NQR_line_MHz": 3.59}}}, "ground_state": {"method": "r²SCAN+rVV10", "program": "dft", "energy_above_hull_meV_per_atom": 128, "magnetic_order": "none"}, "notes_on_the_results": {"notes": ["By Löwdin's projections, N1's p orbital along the axis of Vzz holds 1.69 electrons, and the two across it 1.29 each on average; N2's p orbital along the axis of Vzz holds 1.65 electrons, and the two across it 1.23 each on average. These counts move charge from anions to cations, so they compare only between sites with like neighbours, and to about 0.03 electron. In our tests such counts followed large changes of a gradient, but not always those of about 10%.", "Where the asymmetry is near 1, Vzz's sign and axis say little.", "The remaining notes are on the crystal's structure and ground state.", "Its volume ends 6% smaller than in the measured structure from which it began. The calculation leaves out thermal and zero-point expansion."]}, "run_times": {"this_property": ["r²SCAN+rVV10 single point with electric field gradients (36 atoms, 112 k-points): 14 s on 16 vCPUs (AMD EPYC).", "r²SCAN+rVV10 single point (36 atoms, 112 k-points): 23 s on 16 vCPUs (AMD EPYC).", "Together these used 9.9 vCPU-minutes."]}}